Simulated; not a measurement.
{"formula": "PbSe", "space_group": "Fm-3m", "property": "the elastic constants, and the bulk, shear and Young's moduli", "method": {"name": "small strains, starting from the crystal as relaxed in vdW-DF2", "program": "VASP 6.6.1", "run_in": "vdW-DF2", "as_run": ["VASP strained the relaxed crystal, in vdW-DF2."], "in_general": "The cell is strained slightly along each independent direction, its atoms are relaxed, and the elastic constants are read from the stresses, in the ground state's own method and magnetic order. The moduli are Hill's means for a dense polycrystal at 0 K. They say how a perfect crystal gives at first, and nothing of when it yields or breaks. Our DFT code, VASP or ABINIT gives the forces and stresses, and our own scripts fit the constants to them. Outside our DFT code they also relax the atoms, and they correct VASP's stress for its cutoff."}, "notes": ["VASP strained the relaxed crystal, in vdW-DF2."], "values": {"bulk_modulus_in_GPa": 40, "shear_modulus_in_GPa": 24, "Young's_modulus_in_GPa": 60}, "structure": {"cell": {"a": 6.411}, "sites": [["Pb", "4a", 0, 0, 0], ["Se", "4b", 0.5, 0.5, 0.5]], "relaxed_in": "vdW-DF2", "starting_structure": "a measured one from the Crystallography Open Database"}, "notes_on_the_results": {"notes": ["Elastic constants in GPa (atoms relaxed under strains of about 1%): C₁₁ = 96.1, C₁₂ = 12.4, C₄₄ = 16.0.", "A polycrystal, by Hill's mean: bulk modulus 40.3 GPa, shear modulus 23.8 GPa, Young's modulus 59.7 GPa, Poisson's ratio 0.25."]}, "run_times": {"this_calculation": ["The learned potential PET-OMat, finite-difference Hessian to precondition DFT's relaxation, 2 runs (2 atoms): 1 s each on 4 vCPUs (AMD EPYC).", "VASP, vdW-DF2 relaxation in a fixed cell for the elastic constants, 2 runs (2 atoms, 7×7×7 k-mesh, 1 step): 27 to 28 s each on 16 vCPUs (AMD EPYC).", "Together these used 15 vCPU-minutes."]}}